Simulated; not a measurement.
{"formula": "C7H13CoN6", "space_group": "P2_1/m", "property": "orbital make-up of the electronic states", "method": {"name": "r²SCAN+rVV10, with Löwdin's projections of the states", "program": "our DFT code", "known_error": "In our tests on 61 crystals, our DFT code and VASP agreed within 0.05 eV on a centre and 1 point on a share nine times in ten, but another choice of orbitals often changes a share by 10 to 60% of itself, and typically moves a centre by 0.1 eV, or by 0.3 for an early metal's d and 0.7 for a metal's p."}, "notes": ["Our DFT code projects the states on free atoms' orbitals, made orthogonal by Löwdin's method, and our own script averages over energy, so counts and shares are approximate.", "A shell's centre is the mean energy of the middle 80% of its filled states, over all its element's atoms, and its marks are the means around their 10% and 90% points. Its count includes its share of the bonds, so a formally empty shell has one too.", "What a shell has below the lowest energy that is counted, as in the 2s bands of N, O and F, is left out, so its count can be short.", "Energies are from the valence-band top, and states are counted down to −12 eV. A shell may have gaps between its marks, so its centre is a mean and needn't be a level. Weight in a distant band can pull a mark far out, and the centre too.", "The shares of the highest filled and the lowest empty state are means over any states that are degenerate with them. Those within 0.3 eV can differ, since a flatter band nearby can outweigh that state.", "The rest of the states lies in shells that aren't named, such as most elements' outer s, or in no orbital, as between the atoms. Most metals' empty p shells aren't projected on, so their neighbours' counts and shares take in part of that weight.", "The remaining notes are on the crystal's structure and ground state.", "In a crystal of molecules, the gap in r²SCAN+rVV10 was typically 35 to 45% narrower than by G₀W₀ in our tests."], "values": {"filled_shells": {"Co 3d": {"electrons_per_atom": 7.5, "centre_eV": -1.19, "lower_mark_eV": -4.6, "upper_mark_eV": -0.1}, "C 2p": {"electrons_per_atom": 2.7, "centre_eV": -4.03, "lower_mark_eV": -7.6, "upper_mark_eV": -1.7}, "N 2p": {"electrons_per_atom": 3.8, "centre_eV": -3.58, "lower_mark_eV": -7.7, "upper_mark_eV": -1.1}, "H 1s": {"electrons_per_atom": 0.6, "centre_eV": -5.24, "lower_mark_eV": -9.2, "upper_mark_eV": -2.1}}, "shares_within_0.3_eV_of_the_valence_band_top_percent": {"Co 3d": 75, "N 2p": 20, "C 2p": 3, "H 1s": 1, "the rest": 1}, "shares_within_0.3_eV_of_the_conduction_band_bottom_percent": {"Co 3d": 49, "N 2p": 16, "C 2p": 9, "H 1s": 2, "the rest": 23}, "shares_of_the_highest_filled_state_percent": {"Co 3d": 77, "N 2p": 18, "C 2p": 3, "H 1s": 1, "the rest": 1}, "shares_of_the_lowest_empty_state_percent": {"Co 3d": 49, "N 2p": 17, "C 2p": 10, "H 1s": 2, "the rest": 22}}, "structure": {"cell": {"a": 6.448, "b": 12.319, "c": 7.22, "beta": 115.86}, "sites": [["Co", "2e", 0.1411, 0.25, 0.4876], ["C", "2e", 0.338, 0.25, 0.7652], ["C", "4f", -0.0159, 0.6478, 0.8974], ["C", "4f", 0.0513, 0.6493, 0.4784], ["C", "4f", 0.2673, 0.1186, 0.2229], ["N", "2e", 0.4747, 0.25, 0.9363], ["N", "2e", 0.9646, 0.25, 0.1843], ["N", "4f", 0.1793, 0.5907, 0.4545], ["N", "4f", 0.3275, 0.1333, 0.4441], ["H", "2e", 0.7895, 0.25, 0.1368], ["H", "4f", 0.0324, 0.6553, 0.0622], ["H", "4f", 0.0913, 0.5852, 0.8752], ["H", "4f", 0.2887, 0.0619, 0.4947], ["H", "4f", 0.2968, 0.0343, 0.1933], ["H", "4f", 0.3782, 0.1694, 0.1813], ["H", "4f", 0.5021, 0.1424, 0.5223]], "relaxed_in": "r²SCAN+rVV10", "starting_structure": "a measured one from the Crystallography Open Database"}, "ground_state": {"method": "r²SCAN+rVV10", "program": "our DFT code", "energy_above_hull_meV_per_atom": 139, "magnetic_order": "none"}, "notes_on_the_results": {"notes": ["The remaining notes are on the crystal's structure and ground state.", "Its volume ends 5% smaller than in the measured structure from which it began. The calculation leaves out thermal and zero-point expansion."]}, "run_times": {"this_property": ["Our DFT code, r²SCAN+rVV10 single point with density of states (54 atoms, 60 k-points, 450-point k-mesh for the density of states): 80 s on 16 vCPUs (AMD EPYC)."]}}